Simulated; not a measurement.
{"molecule": "FeH(CO)2", "what": "How dicarbonylhydridoiron ionises, takes up an electron and breaks into ions, in the gas", "formula": "C2HFeO2", "ligands": {"CO": "carbonyl"}, "about": "Each species is calculated as one molecule in vacuum, in its lowest form found. Molecules are chosen to fill series, and some have never been made.", "series": ["The ions of MH(CO)2, in the gas", "The ions of Fe(CO)2X, in the gas", "The ions of FeHₙ(CO)2, in the gas", "The ions of FeH(CO)ₙ, in the gas", "Ions by the loss of H from MH(CO)2, in the gas", "Ions by the loss of X from Fe(CO)2X, in the gas", "Ions by the loss of H from FeH(CO)ₙ, in the gas", "Ions by the loss of CO from MH(CO)2, in the gas", "Ions by the loss of CO from Fe(CO)2X, in the gas", "Ions by the loss of CO from FeHₙ(CO)2, in the gas", "Ions by the loss of CO from FeH(CO)ₙ, in the gas"], "method": {"program": "PySCF 2.15.1, with density fitting. Our own code converges most of its orbitals, by direct minimisation, moves the atoms, and does some of its sums in a faster order.", "structures": "Relaxed in ωB97X-D3(BJ) and def2-TZVP (def2-SVP on C and H past 12 atoms), with core potentials beyond Kr, and with diffuse s and p functions for an anion. Differences of its forces gave the harmonic vibrations. Hirshfeld's charges and spins rest on spherical, spin-restricted Hartree–Fock atoms in their ground configurations, with fractional fillings.", "search": "A neutral's shapes, conformers and spins were searched with the learned potential OrbMol-v2, and then with DFT. Each ion was relaxed in its likely spins, first in def2-SVP, from the neutral's structure, from forms that the potential proposed and, with up to 8 atoms, from stretched and bent ones. It's the lowest form that any start reached, even if its bonds changed. Other isomers weren't searched for, and may lie lower.", "energies": "Differences of single points on those structures, with all electrons and scalar relativity (X2C), in x2c-TZVPPall with diffuse s, p and d functions (on H, x2c-TZVPall with a diffuse s). Each electronic state is the lowest found in ωB97X-D3(BJ), and the other methods start from it. Open shells are unrestricted, and so is a singlet where that was found to lower it. The main method is ωB97M-V, whose VV10 term is added after convergence, and B2GP-PLYP is a double hybrid. Each species has the spin that is lowest in ωB97M-V, unless all three other functionals put another lower. PBE0, and r²SCAN more so, tend to spread a hole or an extra electron too widely, which makes such ions too stable. An anion counts only if it holds its electron, in ωB97M-V and at its own structure, since the energy of one that doesn't depends on the basis.", "CCSD(T)": "On BHandHLYP's determinant of the same state, in x2c-QZVPPall with diffuse s to f functions (on H, x2c-TZVPPall with diffuse s and p). The empty orbitals are cut to the natural ones with fillings over about 10⁻⁴, and MP2 adds the rest. The valence is correlated, with the outer core of groups 1 to 12 and the filled d shell of groups 13 and 14. It isn't extrapolated to a complete basis.", "shared_terms": "Every method's value includes the same spin–orbit shift, from two-component X2C with Boettger's screening, in a split-valence basis, with 30% exact and 70% non-collinear Slater exchange, whose spin part is scaled where a transition metal's spin would otherwise change. In tests that scaling itself lowered a state by up to 0.14 eV (2% of an ionisation energy), and which states had it isn't recorded. The shift can also miss much of a degenerate level's lowering, which matters most in small radicals of heavy metals. Adiabatic values and thresholds are for 0 K, with the same unscaled zero-point energies. Vertical ones have none. An affinity is positive where the anion lies below the neutral.", "neutrals_whose_search_was_refined_in_PBE0-D3(BJ)_in_dft": ["FeH(CO)2", "Fe(CO)2", "CO"]}, "checks_against_measurements": ["On 24 measured vertical ionisation energies of transition metals' compounds (d⁰ and d¹⁰ halides and oxides, metallocenes and two carbonyls), ωB97M-V is off by a mean of 0.22 eV (2.3%), which passes the limit of 5% that was set beforehand, as do its trends. It had no case like this one, so this counts as unchecked.", "On 23 measured adiabatic ionisation energies of transition metals' compounds (small oxides, carbonyls, Cp compounds and three monofluorides), ωB97M-V is off by a mean of 0.22 eV (2.9%), which passes the limit of 5% that was set beforehand, as do its trends. It had no case like this one, so this counts as unchecked.", "On 36 measured adiabatic electron affinities of transition metals' compounds (mostly oxides and carbonyls, with only two halides), ωB97M-V is off by a mean of 0.20 eV (9.8%), which passes the limit of 12% that was set beforehand, as do its trends. It had no case like this one, so this counts as unchecked.", "On 14 measured vertical detachment energies (two thirds of them of metal halides' closed-shell anions), ωB97M-V is off by a mean of 0.13 eV (2.7%), but that is too few to judge. It gave no value for 1 more. Its mean signed error is -2.0%, and its largest is 0.22 eV. Its differences between related molecules are 17% off, and 5 of the 5 that are clearly not zero have the right sign. The other methods' mean errors are PBE0-D3(BJ) 11.1% on 14, r²SCAN-D4 15.0% on 14, B2GP-PLYP-D3(BJ) 5.4% on 14, CCSD(T) 1.2% on 14.", "On 16 measured thresholds of dissociative ionisation (of halomethanes, three hydrides and three carbonyls), ωB97M-V is off by a mean of 0.25 eV (2.1%), which passes the limit of 3% that was set beforehand, as do its trends. It had no case like this one, so this counts as unchecked.", "Vertical affinities and the other thresholds have no check of their own."], "check_of_the_search": "120 of these molecules, of up to 25 atoms, were drawn at random and calculated again from other starts, with twice the search. Of 63 main-group ones, 59 kept their ionisation energies and adiabatic affinity within 0.05 eV (about 0.5% of an ionisation energy), and in 1 a value changed by over 0.2 eV or only one search found the ion. Of 57 with a transition metal, 54 kept their ionisation energies and adiabatic affinity within 0.05 eV (about 0.5% of an ionisation energy), and in none a value changed by over 0.2 eV or only one search found the ion.", "check_in_a_second_code": "Psi4 1.11 repeated ωB97M-V's single points for 56 small molecules drawn at random, from its own first guess and with no search for the electronic state. Of 99 adiabatic ionisation energies and affinities, 88 agree within 0.02 eV (about 0.2% of an ionisation energy, or 1% of an affinity), and 9 differ by over 0.1 eV. In 8 of those Psi4's total energies are the higher, as they would be if it stopped in a higher state. The median difference is 0.3 meV. ", "doubts": ["Some of these results are doubtful; see the notes after them."], "ionisation": {"vertical_ionisation_energy": {"eV": {"ωB97M-V": 7.89, "PBE0-D3(BJ)": 8.01, "r²SCAN-D4": 8.23, "B2GP-PLYP-D3(BJ)": 7.89, "CCSD(T)": 7.81}, "agreement": "They agree on its sign, and span 0.42 eV (5% of ωB97M-V's).", "of_which_eV": {"spin–orbit": 0.0}}, "adiabatic_ionisation_energy": {"eV": {"ωB97M-V": 7.32, "PBE0-D3(BJ)": 7.45, "r²SCAN-D4": 7.54, "B2GP-PLYP-D3(BJ)": 7.17, "CCSD(T)": 7.27}, "agreement": "They agree on its sign, and span 0.37 eV (5% of ωB97M-V's).", "of_which_eV": {"zero-point": 0.05, "spin–orbit": 0.0}}, "the_ion's_relaxation_from_the_neutral's_structure_in_ωB97M-V_eV": -0.61, "the_orbital_that_is_emptied_in_ωB97M-V": {"percent_on": {"Fe 3d": 48, "C 2p": 18, "H 1s": 14, "O 2p": 11, "Fe 4s": 4}, "rms_radius_Å": 1.7, "without_that_electron_it_is_a": "quintet"}}, "attachment": {"vertical_electron_affinity": {"eV": {"ωB97M-V": 1.04, "PBE0-D3(BJ)": 1.24, "r²SCAN-D4": 1.61, "B2GP-PLYP-D3(BJ)": 0.64, "CCSD(T)": 1.2}, "agreement": "They agree on its sign, and span 0.97 eV (93% of ωB97M-V's).", "of_which_eV": {"spin–orbit": 0.0}}, "adiabatic_electron_affinity": {"eV": {"ωB97M-V": 1.48, "PBE0-D3(BJ)": 1.71, "r²SCAN-D4": 2.19, "B2GP-PLYP-D3(BJ)": 1.61, "CCSD(T)": 1.87}, "agreement": "They agree on its sign, and span 0.71 eV (48% of ωB97M-V's).", "of_which_eV": {"zero-point": 0.0, "spin–orbit": 0.0}}, "anion's_vertical_detachment_energy": {"eV": {"ωB97M-V": 1.96, "PBE0-D3(BJ)": 2.09, "r²SCAN-D4": 2.44, "B2GP-PLYP-D3(BJ)": 1.88, "CCSD(T)": 2.1}, "agreement": "They agree on its sign, and span 0.56 eV (29% of ωB97M-V's).", "of_which_eV": {"spin–orbit": 0.0}}, "the_ion's_relaxation_from_the_neutral's_structure_in_ωB97M-V_eV": -0.44, "the_extra_electron's_orbital_in_the_relaxed_anion_in_ωB97M-V": {"percent_on": {"Fe 3d": 80, "C 2p": 12, "O 2p": 8}, "rms_radius_Å": 1.3, "without_that_electron_it_is_a": "quartet"}}, "breaking": {"a_threshold_is": "The least energy that an electron has to bring, for two parts at rest in their lowest forms. An ion can appear later than that, since no barrier or rate of breaking is calculated, and attachment happens only at the molecule's resonances, which aren't calculated either. A negative threshold means that the step gives out energy. To break a bond into neutrals or an ion pair, an electron usually has to excite the molecule first, which can take several eV more than the energy given. Only the breaks that are listed were calculated, and another, such as one within a ligand or the loss of H2 or HX, may need less.", "breaks": [{"parts": [{"species": "Fe(CO)2", "name": "dicarbonyliron", "spins": {"Fe(CO)2": "triplet", "Fe(CO)2⁺": "quartet", "Fe(CO)2⁻": "doublet"}, "in_ωB97M-V_eV": {"adiabatic ionisation energy": 6.28, "adiabatic electron affinity": 0.87}}, {"species": "H", "name": "hydrogen atom", "spins": {"H": "doublet", "H⁺": "singlet", "H⁻": "singlet"}, "in_ωB97M-V_eV": {"adiabatic ionisation energy": 13.45, "adiabatic electron affinity": 0.76}}], "thresholds": [{"bond dissociation energy at 0 K": "FeH(CO)2 → Fe(CO)2 + H", "eV": {"ωB97M-V": 2.48, "PBE0-D3(BJ)": 2.39, "r²SCAN-D4": 2.53, "B2GP-PLYP-D3(BJ)": 1.6, "CCSD(T)": 2.22}, "agreement": "They agree on its sign, and span 0.93 eV (37% of ωB97M-V's).", "of_which_eV": {"zero-point": -0.11, "spin–orbit": 0.0}}, {"dissociative ionisation": "e⁻ + FeH(CO)2 → Fe(CO)2⁺ + H + 2 e⁻", "eV": {"ωB97M-V": 8.76, "PBE0-D3(BJ)": 8.8, "r²SCAN-D4": 9.17, "B2GP-PLYP-D3(BJ)": 8.43, "CCSD(T)": 8.87}, "agreement": "They agree on its sign, and span 0.74 eV (8% of ωB97M-V's).", "of_which_eV": {"zero-point": -0.1, "spin–orbit": 0.0}, "dissociation_energy_of_FeH(CO)2⁺_into_these_in_ωB97M-V_eV": 1.44}, {"dissociative ionisation": "e⁻ + FeH(CO)2 → Fe(CO)2 + H⁺ + 2 e⁻", "eV": {"ωB97M-V": 15.94, "PBE0-D3(BJ)": 16.03, "r²SCAN-D4": 16.14, "B2GP-PLYP-D3(BJ)": 15.18, "CCSD(T)": 15.82}, "agreement": "They agree on its sign, and span 0.96 eV (6% of ωB97M-V's).", "of_which_eV": {"zero-point": -0.11, "spin–orbit": 0.0}, "dissociation_energy_of_FeH(CO)2⁺_into_these_in_ωB97M-V_eV": 8.61}, {"dissociative attachment": "e⁻ + FeH(CO)2 → Fe(CO)2⁻ + H", "eV": {"ωB97M-V": 1.61, "PBE0-D3(BJ)": 1.36, "r²SCAN-D4": 1.3, "B2GP-PLYP-D3(BJ)": 1.45, "CCSD(T)": 1.38}, "agreement": "They agree on its sign, and span 0.31 eV (19% of ωB97M-V's).", "of_which_eV": {"zero-point": -0.13, "spin–orbit": 0.0}, "dissociation_energy_of_FeH(CO)2⁻_into_these_in_ωB97M-V_eV": 3.1}, {"dissociative attachment": "e⁻ + FeH(CO)2 → Fe(CO)2 + H⁻", "eV": {"ωB97M-V": 1.72, "PBE0-D3(BJ)": 1.81, "r²SCAN-D4": 1.85, "B2GP-PLYP-D3(BJ)": 1.09, "CCSD(T)": 1.5}, "agreement": "They agree on its sign, and span 0.76 eV (44% of ωB97M-V's).", "of_which_eV": {"zero-point": -0.11, "spin–orbit": 0.0}, "dissociation_energy_of_FeH(CO)2⁻_into_these_in_ωB97M-V_eV": 3.21}, {"ion pair": "e⁻ + FeH(CO)2 → Fe(CO)2⁺ + H⁻ + e⁻", "eV": {"ωB97M-V": 8.0, "PBE0-D3(BJ)": 8.21, "r²SCAN-D4": 8.49, "B2GP-PLYP-D3(BJ)": 7.92, "CCSD(T)": 8.15}, "agreement": "They agree on its sign, and span 0.57 eV (7% of ωB97M-V's).", "of_which_eV": {"zero-point": -0.1, "spin–orbit": 0.0}}]}, {"parts": [{"species": "FeH(CO)", "name": "carbonylhydridoiron", "spins": {"FeH(CO)": "quartet", "FeH(CO)⁺": "quintet", "FeH(CO)⁻": "triplet"}, "in_ωB97M-V_eV": {"adiabatic ionisation energy": 7.65, "adiabatic electron affinity": 0.84}}, {"species": "CO", "name": "carbon monoxide", "spins": {"CO": "singlet", "CO⁺": "doublet"}, "in_ωB97M-V_eV": {"adiabatic ionisation energy": 14.21}, "notes": ["No form of CO⁻ was found that holds its electron and lies less than 1 eV above CO, in ωB97X-D3(BJ) and without zero-point energy."]}], "thresholds": [{"bond dissociation energy at 0 K": "FeH(CO)2 → FeH(CO) + CO", "eV": {"ωB97M-V": 0.66, "PBE0-D3(BJ)": 0.78, "r²SCAN-D4": 0.96, "B2GP-PLYP-D3(BJ)": 0.36, "CCSD(T)": 0.64}, "agreement": "They agree on its sign, and span 0.60 eV (91% of ωB97M-V's).", "of_which_eV": {"zero-point": -0.03, "spin–orbit": 0.0}}, {"dissociative ionisation": "e⁻ + FeH(CO)2 → FeH(CO)⁺ + CO + 2 e⁻", "eV": {"ωB97M-V": 8.31, "PBE0-D3(BJ)": 8.66, "r²SCAN-D4": 9.29, "B2GP-PLYP-D3(BJ)": 8.36, "CCSD(T)": 8.42}, "agreement": "They agree on its sign, and span 0.98 eV (12% of ωB97M-V's).", "of_which_eV": {"zero-point": -0.06, "spin–orbit": 0.0}, "dissociation_energy_of_FeH(CO)2⁺_into_these_in_ωB97M-V_eV": 0.99}, {"dissociative ionisation": "e⁻ + FeH(CO)2 → FeH(CO) + CO⁺ + 2 e⁻", "eV": {"ωB97M-V": 14.88, "PBE0-D3(BJ)": 14.75, "r²SCAN-D4": 14.79, "B2GP-PLYP-D3(BJ)": 14.39, "CCSD(T)": 14.64}, "agreement": "They agree on its sign, and span 0.49 eV (3% of ωB97M-V's).", "of_which_eV": {"zero-point": -0.02, "spin–orbit": 0.0}, "dissociation_energy_of_FeH(CO)2⁺_into_these_in_ωB97M-V_eV": 7.55}, {"dissociative attachment": "e⁻ + FeH(CO)2 → FeH(CO)⁻ + CO", "eV": {"ωB97M-V": -0.18, "PBE0-D3(BJ)": -0.02, "r²SCAN-D4": 0.07, "B2GP-PLYP-D3(BJ)": 0.14, "CCSD(T)": -0.43}, "agreement": "They disagree on its sign, and span 0.57 eV (317% of ωB97M-V's).", "of_which_eV": {"zero-point": -0.04, "spin–orbit": 0.0}, "dissociation_energy_of_FeH(CO)2⁻_into_these_in_ωB97M-V_eV": 1.3}, {"ion pair": "e⁻ + FeH(CO)2 → FeH(CO)⁻ + CO⁺ + e⁻", "eV": {"ωB97M-V": 14.03, "PBE0-D3(BJ)": 13.95, "r²SCAN-D4": 13.9, "B2GP-PLYP-D3(BJ)": 14.16, "CCSD(T)": 13.57}, "agreement": "They agree on its sign, and span 0.59 eV (4% of ωB97M-V's).", "of_which_eV": {"zero-point": -0.03, "spin–orbit": 0.0}}]}], "notes": ["In ωB97M-V the lowest dissociative ionisation here is e⁻ + FeH(CO)2 → FeH(CO)⁺ + CO + 2 e⁻, at 8.31 eV. Another is lower in r²SCAN-D4.", "In ωB97M-V the lowest dissociative attachment here is e⁻ + FeH(CO)2 → FeH(CO)⁻ + CO, at -0.18 eV. It's the lowest in the other methods too."]}, "structures": [{"species": "FeH(CO)2", "spin": "quartet", "⟨S²⟩_in_ωB97M-V": 3.81, "spins_relaxed": ["doublet", "quartet"], "electronic_energies_of_other_low_spins_over_this_one_eV": {"doublet": {"ωB97M-V": 0.27, "PBE0-D3(BJ)": 0.24, "r²SCAN-D4": -0.2, "B2GP-PLYP-D3(BJ)": -0.33}}, "in_ωB97X-D3(BJ)": {"parts": [{"part": "Fe", "count": 1, "Hirshfeld_charge_e": 0.14, "Hirshfeld_spin": 3.0}, {"part": "H", "count": 1, "distances_Å": {"Fe–H": 1.636}, "Hirshfeld_charge_e": -0.2, "Hirshfeld_spin": 0.02}, {"part": "CO", "count": 1, "distances_Å": {"Fe–C": 1.959}, "Hirshfeld_charge_e": 0.04, "Hirshfeld_spin": -0.02}, {"part": "CO", "count": 1, "distances_Å": {"Fe–C": 1.922}, "Hirshfeld_charge_e": 0.02, "Hirshfeld_spin": 0.0}], "angles_degrees": {"C–Fe–C": [112], "C–Fe–H": [105, 143]}, "zero_point_energy_eV": 0.526, "harmonic_wavenumbers_cm⁻¹": "64 139 182 268 299 324 356 382 467 1689 2116 2200", "atoms_Å": "Fe 0.000 0.000 0.000; H 0.696 0.964 -1.124; C 1.392 -0.275 1.350; O 2.295 -0.331 2.031; C -1.632 -0.913 0.445; O -2.624 -1.424 0.645"}}, {"species": "FeH(CO)2⁺", "spin": "triplet", "⟨S²⟩_in_ωB97M-V": 2.06, "spins_relaxed": ["singlet", "triplet", "quintet"], "electronic_energies_of_other_low_spins_over_this_one_eV": {"quintet": {"ωB97M-V": 0.05, "PBE0-D3(BJ)": 0.18, "r²SCAN-D4": 0.54, "B2GP-PLYP-D3(BJ)": 0.24}}, "starts_relaxed": {"by the learned potential": 40, "by DFT": 15}, "in_ωB97X-D3(BJ)": {"parts": [{"part": "Fe", "count": 1, "Hirshfeld_charge_e": 0.52, "Hirshfeld_spin": 2.15}, {"part": "H", "count": 1, "distances_Å": {"Fe–H": 1.495}, "Hirshfeld_charge_e": 0.02, "Hirshfeld_spin": -0.09}, {"part": "CO", "count": 2, "distances_Å": {"Fe–C": 1.919}, "Hirshfeld_charge_e": 0.23, "Hirshfeld_spin": -0.03}], "angles_degrees": {"C–Fe–C": [169], "C–Fe–H": [84, 85]}, "zero_point_energy_eV": 0.574, "harmonic_wavenumbers_cm⁻¹": "329i 93 131 312 327 349 476 499 502 1966 2283 2324", "atoms_Å": "Fe 0.000 0.000 0.000; H -0.054 0.887 -1.202; C 1.812 0.615 0.146; O 2.855 1.017 0.163; C -1.824 -0.398 -0.443; O -2.878 -0.580 -0.766"}}, {"species": "FeH(CO)2⁻", "spin": "triplet", "⟨S²⟩_in_ωB97M-V": 2.54, "spins_relaxed": ["singlet", "triplet", "quintet"], "starts_relaxed": {"by the learned potential": 54, "by DFT": 17}, "in_ωB97X-D3(BJ)": {"parts": [{"part": "Fe", "count": 1, "Hirshfeld_charge_e": -0.12, "Hirshfeld_spin": 2.53}, {"part": "H", "count": 1, "distances_Å": {"Fe–H": 1.694}, "Hirshfeld_charge_e": -0.26, "Hirshfeld_spin": 0.02}, {"part": "CO", "count": 2, "distances_Å": {"Fe–C": 1.811}, "Hirshfeld_charge_e": -0.31, "Hirshfeld_spin": -0.27}], "angles_degrees": {"C–Fe–C": [94], "C–Fe–H": [133]}, "zero_point_energy_eV": 0.527, "harmonic_wavenumbers_cm⁻¹": "74 220 250 286 406 437 454 498 577 1451 1870 1984", "atoms_Å": "Fe 0.000 0.000 0.000; H 0.538 0.001 -1.606; C 0.835 0.257 1.586; O 1.303 0.411 2.645; C -1.622 -0.249 0.766; O -2.633 -0.396 1.332"}}], "notes_on_the_results": {"doubts": ["ωB97M-V is 0.46 eV from CCSD(T) for e⁻ + FeH(CO)2 → FeH(CO)⁻ + CO⁺ + e⁻ (and over 0.35 eV for the adiabatic electron affinity), so the main value is unsure.", "CCSD(T) is unsure, since its triples move it by 0.66 eV for e⁻ + FeH(CO)2 → FeH(CO)⁺ + CO + 2 e⁻.", "The double hybrid lies 0.79 eV outside the other functionals' range for FeH(CO)2 → Fe(CO)2 + H (and over 0.6 eV for 2 more thresholds). Either side may be wrong, as where one determinant describes a species badly.", "The methods disagree on the spin of FeH(CO)2: the doublet is lower in r²SCAN-D4 and B2GP-PLYP-D3(BJ), by up to 0.33 eV. The relaxed FeH(CO)2 is taken as the quartet in every method.", "In the reference determinant of B2GP-PLYP-D3(BJ), FeH(CO)2 is a mixture of spins (⟨S²⟩ is 4.09, against 3.75 for a pure quartet), which makes B2GP-PLYP-D3(BJ) less sure.", "The quintet of FeH(CO)2⁺ lies too close to its triplet to be sure of its spin.", "In the reference determinant of B2GP-PLYP-D3(BJ), FeH(CO)2⁺ is a mixture of spins (⟨S²⟩ is 2.18, against 2.00 for a pure triplet), which makes B2GP-PLYP-D3(BJ) less sure.", "FeH(CO)2⁺ keeps 1 imaginary mode, of up to 329i cm⁻¹, which pushing the atoms that way didn't remove.", "In ωB97M-V, FeH(CO)2⁻ is a mixture of spins (⟨S²⟩ is 2.54, against 2.00 for a pure triplet), and no energy is corrected for that.", "In the reference determinant of CCSD(T), Fe(CO)2 is a mixture of spins (⟨S²⟩ is 2.26, against 2.00 for a pure triplet), which makes CCSD(T) and B2GP-PLYP-D3(BJ) less sure.", "The methods disagree on the spin of Fe(CO)2⁻: the quartet is lower in r²SCAN-D4, by up to 0.31 eV. The relaxed Fe(CO)2⁻ is taken as the doublet in every method.", "In ωB97M-V, Fe(CO)2⁻ is a mixture of spins (⟨S²⟩ is 2.08, against 0.75 for a pure doublet), and no energy is corrected for that.", "In the reference determinant of B2GP-PLYP-D3(BJ), FeH(CO) is a mixture of spins (⟨S²⟩ is 4.07, against 3.75 for a pure quartet), which makes B2GP-PLYP-D3(BJ) less sure.", "In ωB97M-V, FeH(CO)⁻ is a mixture of spins (⟨S²⟩ is 2.57, against 2.00 for a pure triplet), and no energy is corrected for that.", "In ωB97M-V, FeH(CO)2⁻ at the neutral's structure is a mixture of spins (⟨S²⟩ is 2.82, against 2.00 for a pure triplet), and no energy is corrected for that.", "In the reference determinant of B2GP-PLYP-D3(BJ), FeH(CO)2 at the anion's structure is a mixture of spins (⟨S²⟩ is 4.10, against 3.75 for a pure quartet), which makes B2GP-PLYP-D3(BJ) less sure."]}, "run_times": ["ωB97X-D3(BJ) relaxations of a neutral species, with its vibrations, and its single points in four functionals and with spin–orbit coupling, and its ions at that structure, its Hartree–Fock orbitals and its dipole in small fields, in PySCF, 5 runs (1 to 6 atoms): 6 to 904 s each on 4 vCPUs (AMD EPYC).", "CCSD(T) in a quadruple-zeta basis, in PySCF, 12 runs (5 to 6 atoms): 392 to 1,115 s each on 16 vCPUs (AMD EPYC, Intel Xeon).", "search over the ions' shapes, conformers and spins, with the learned potential OrbMol-v2, 3 runs (4 to 6 atoms): 21 to 43 s each on 4 vCPUs (AMD EPYC).", "ωB97X-D3(BJ) relaxations of a cation, with its vibrations, and its single points in four functionals and with spin–orbit coupling, in PySCF, 5 runs (1 to 6 atoms): 4 to 1,118 s each on 4 vCPUs (AMD EPYC, Intel Xeon).", "ωB97X-D3(BJ) relaxations of an anion, with its vibrations, and its single points in four functionals and with spin–orbit coupling, in PySCF, 4 runs (1 to 6 atoms): 4 to 1,570 s each on 4 vCPUs (AMD EPYC).", "CCSD(T) in a quadruple-zeta basis, in PySCF, 5 runs (1 to 2 atoms): 4 to 11 s each on 4 vCPUs (AMD EPYC).", "search over shapes, conformers and spins, with the learned potential OrbMol-v2 (4 atoms): 21 s on 4 vCPUs (AMD EPYC).", "CCSD(T) in a quadruple-zeta basis, in PySCF, 6 runs (4 atoms): 145 to 250 s each on 8 vCPUs (AMD EPYC).", "ωB97X-D3(BJ) relaxations of an anion, in PySCF (2 atoms): 14 s on 4 vCPUs (AMD EPYC)."]}